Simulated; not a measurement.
{"formula": "Ni2Se3", "space_group": "P-31c", "property": "orbital make-up of the electronic states", "method": {"name": "r²SCAN, with Löwdin's projections of the states", "program": "our DFT code", "known_error": "In our tests on 61 crystals, our DFT code and VASP agreed within 0.05 eV on a centre and 1 point on a share nine times in ten, but another choice of orbitals often changes a share by 10 to 60% of itself, and typically moves a centre by 0.1 eV, or by 0.3 for an early metal's d and 0.7 for a metal's p."}, "notes": ["Our DFT code projects the states on free atoms' orbitals, made orthogonal by Löwdin's method, and our own script averages over energy, so counts and shares are approximate.", "A shell's centre is the mean energy of the middle 80% of its filled states, over all its element's atoms, and its marks are the means around their 10% and 90% points. Its count includes its share of the bonds, so a formally empty shell has one too.", "Energies are from the Fermi level, and states are counted down to −12 eV, or −17 for Se 4p. A shell may have gaps between its marks, so its centre is a mean and needn't be a level. Weight in a distant band can pull a mark far out, and the centre too.", "Densities of states are of both spins, and are converged to about 5%, except beside narrow peaks and in dips. Those at the Fermi level are averaged over about 0.1 eV, so beside a steep edge they take in its tail.", "The rest of the states lies in shells that aren't named, such as most elements' outer s, or in no orbital, as between the atoms. Most metals' empty p shells aren't projected on, so their neighbours' counts and shares take in part of that weight.", "These states are calculated without spin–orbit coupling, which would split Se 4p.", "The remaining notes are on the crystal's structure and ground state.", "Without a U, r²SCAN can turn an insulating sulfide or selenide with moments into a metal, as r²SCAN did GaV₄S₈ in our tests, though most such metals had no gap in HSE06 either.", "r²SCAN can give a metal moments that are too large, or that the real one lacks, and can choose the wrong order."], "values": {"filled_shells": {"Ni 3d": {"electrons_per_atom": 8.6, "centre_eV": -2.56, "lower_mark_eV": -4.4, "upper_mark_eV": -1.2}, "Se 4p": {"electrons_per_atom": 4.4, "centre_eV": -3.89, "lower_mark_eV": -6.3, "upper_mark_eV": -1.0}}, "states_at_the_fermi_level_per_eV_per_atom": 0.43, "mean_states_per_eV_per_atom_in_ranges_from_the_fermi_level": {"−1.5 to 0 eV": 0.66, "−0.3 to 0 eV": 0.49, "0 to 0.3 eV": 0.49, "0 to 1.5 eV": 0.66}, "shares_at_the_fermi_level_percent": {"Se 4p": 57, "Ni 3d": 38, "the rest": 5}, "states_at_the_fermi_level_per_eV_per_atom_of_its_element": {"Ni 3d": 0.41, "Se 4p": 0.41}}, "structure": {"cell": {"a": 6.214, "c": 10.523}, "sites": [["Ni", "2b", 0, 0, 0], ["Ni", "2c", "1/3", "2/3", 0.25], ["Ni", "4f", "1/3", "2/3", 0.5076], ["Se", "12i", 0.0051, 0.3357, 0.1194]], "relaxed_in": "r²SCAN", "starting_structure": "a calculated one from the Open Quantum Materials Database"}, "ground_state": {"method": "r²SCAN", "program": "our DFT code", "energy_above_hull_meV_per_atom": 34, "magnetic_order": "ferrimagnetic"}, "notes_on_the_results": {"notes": ["Within 1.5 eV of the Fermi level the density of states, per eV and atom and averaged over about 0.1 eV, is highest (0.99) at the lower end of that range. Within 1.5 eV of the Fermi level it is lowest (0.41) at +0.05 eV."]}, "run_times": {"this_property": ["Our DFT code, r²SCAN single point with density of states (20 atoms, 196 k-points, 1,008-point k-mesh for the density of states, spin-polarised): 96 s on 16 vCPUs (AMD EPYC)."]}}